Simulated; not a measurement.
{"formula": "Ta3W", "space_group": "Cmcm", "property": "Bader charges", "method": {"name": "r²SCAN, with Bader's analysis of the density", "program": "our DFT code", "known_error": "In our tests on over 100 crystals, our DFT code's and VASP's mean charges of an element differed by 0.01 e in the median, and by about 0.3 e at most, in perchlorates, where our DFT code's match a calculation with all the electrons."}, "notes": ["Sites are numbered by element in the order of the structure's list, and are given only where an element's atoms differ by 0.05 e or more.", "A Bader charge is not an oxidation state: in a salt it's usually smaller, and in an alloy it also counts how the atoms share the space.", "Our own script averages the atoms' charges, and gives any maximum of the density on a bond between two like atoms of a non-metal or metalloid to those atoms.", "Electrons between the atoms, as in an electride, count as an atom's unless the density has a maximum there.", "The values leave out spin–orbit coupling."], "caution": "The crystal's structure or ground state is in some doubt; see the notes after the results.", "values": {"mean_charges_e": {"Ta": 0.29, "W": -0.88}, "charges_of_unlike_sites_e": {"Ta1": 0.13, "Ta2": 0.38}, "mean_basin_volumes_Å3": {"Ta": 16.5, "W": 20.1}}, "structure": {"cell": {"a": 6.546, "b": 9.225, "c": 4.612}, "sites": [["Ta", "4c", 0, 0.1205, 0.25], ["Ta", "8g", 0.244, 0.3748, 0.25], ["W", "4c", 0, 0.6272, 0.25]], "relaxed_in": "r²SCAN", "starting_structure": "a calculated one from the Alexandria database"}, "ground_state": {"method": "r²SCAN", "program": "our DFT code", "energy_above_hull_meV_per_atom": 19, "magnetic_order": "none"}, "notes_on_the_results": {"notes": ["The remaining notes are on the crystal's structure and ground state.", "The crystal lies 19 meV per atom above another structure of this formula, one from Alexandria in space group Immm."]}, "run_times": {"this_property": ["Our DFT code, r²SCAN single point with Bader charges (8 atoms, 648 k-points): 35 s on 4 vCPUs (AMD EPYC)."]}}